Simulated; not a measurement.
{"formula": "MgZnHfO4", "space_group": "Imma", "property": "band gap under pressure", "method": {"name": "r²SCAN, from cells of slightly less and more volume with the shape and atoms relaxed, at 0 K", "program": "dft", "known_error": "In our tests of r²SCAN on nine mostly stiff crystals without moments, the gap's dE/d ln V was on average 1.0 eV from the measured one and its dE/dP 7 meV per GPa, though a soft crystal's error per GPa can be many times that."}, "notes": ["The slopes leave out spin–orbit coupling, which can change them.", "The remaining notes are on the crystal's structure and ground state.", "The gap in r²SCAN is typically 20 to 30% too narrow, by our tests."], "values": {"gap_slope_with_pressure_meV_per_GPa": 26.8, "gap_slope_with_log_volume_eV": -4.14, "least_direct_gap_slope_with_log_volume_eV": -4.14, "hydrostatic_bulk_modulus_GPa": 154}, "structure": {"cell": {"a": 6.004, "b": 6.265, "c": 8.649}, "sites": [["Mg", "4c", 0.25, 0.25, 0.25], ["Zn", "4e", 0, 0.25, 0.6385], ["Hf", "4a", 0, 0, 0], ["O", "8h", 0, 0.0181, 0.2378], ["O", "8i", 0.2317, 0.25, 0.0043]], "relaxed_in": "r²SCAN", "starting_structure": "a calculated one from the Alexandria database"}, "ground_state": {"method": "r²SCAN", "program": "dft", "energy_above_hull_meV_per_atom": 59, "band_gap_eV": 3.91, "band_gap_with_spin_orbit_eV": 3.91, "magnetic_order": "none"}, "notes_on_the_results": {"notes": ["With 2% less and more volume (steps of 0.02 in ln V), and the shape and atoms relaxed, the pressure changes by +3.22 and −2.95 GPa, which is a bulk modulus of 154 GPa. Each 1% of volume changes a by 0.40%, b by 0.23% and c by 0.37%.", "The r²SCAN gap changes by +80 meV when squeezed and by −86 meV when stretched, so dE/d ln V is −4.14 eV and dE/dP is 26.8 meV per GPa.", "The gap stays direct, so the least direct gap has nearly the same slope."]}, "run_times": {"this_property": ["r²SCAN relaxation in a fixed cell, 6 runs (14 atoms, 6×6×6 k-mesh): from 8 s (3 steps) to 14 s (5 steps) on 16 vCPUs (AMD EPYC), summing to 68 s.", "r²SCAN single point with band energies, 3 runs (14 atoms, 4×4×4 k-mesh, bands at 55 k-points): 13 to 14 s each on 4 vCPUs (AMD EPYC), summing to 41 s.", "Together these used 21 vCPU-minutes."]}}